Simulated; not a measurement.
{"formula": "Li7PtO6", "space_group": "R3", "property": "magnetocrystalline anisotropy and orbital moments", "method": {"name": "r²SCAN with spin–orbit coupling, by second variation with a local stand-in for r²SCAN's exchange–correlation kernel in the spins' response", "program": "dft", "known_error": "On 20 ferromagnetic metals in our tests, given their measured structures and orders, it had the measured easy direction for 15 and the anisotropy constant within a factor of two for 10, but another order can reverse its sign."}, "notes": ["These values belong to the calculated collinear order, which may well not be the real one, and another order would have others.", "The finest k-mesh has 2,744 points, with 79 empty bands and a smearing of 0.1 eV.", "An element's sites are numbered as they come in the structure.", "The remaining notes are on the crystal's structure and ground state.", "Without a U, r²SCAN can turn an insulating oxide or halide with moments into a metal.", "The magnetic orders were compared without spin–orbit coupling, which is strong on Pt, and can change which is lowest.", "r²SCAN can give a metal moments that are too large, or that the real one lacks, and can choose the wrong order."], "caution": "The crystal's structure or ground state is in some doubt; see the notes after the results.", "values": {"anisotropy_constant_MJ_per_m3": null}, "structure": {"cell": {"a": 5.532, "c": 14.153}, "sites": [["Li", "3a", 0, 0, 0], ["Li", "9b", 0.0102, 0.2838, 0.5689], ["Li", "9b", 0.0112, 0.6246, 0.4556], ["Pt", "3a", 0, 0, 0.3456], ["O", "9b", 0.0442, 0.3721, 0.0946], ["O", "9b", 0.0504, 0.7008, 0.9311]], "relaxed_in": "r²SCAN", "starting_structure": "a calculated one from the Open Quantum Materials Database"}, "ground_state": {"method": "r²SCAN", "program": "dft", "energy_above_hull_meV_per_atom": 29, "magnetic_order": "ferromagnetic"}, "notes_on_the_results": {"notes": ["None of the figures below is given as a value, since it is an oxide or a halide that comes out as a metal, which is often false and then spoils the anisotropy.", "Spin–orbit coupling is added to the collinear state by second variation. In r²SCAN the spin moments within atomic spheres are Pt 0.31, O1 0.09, O2 0.09 μB. The net spin moment gives μ₀M = 0.09 T.", "The spins come out lying in the plane at right angles to c. Along c they cost 9.07 meV per magnetic atom more, so K = −11.62 MJ/m³, to within about 2.00 from the k-points and their smearing.", "Orbital moments within atomic spheres, in second variation, with the spins along c and then along a, and positive where parallel to the atom's spin: Pt 0.091 and 0.204; O1 0.012 and 0.017; O2 0.011 and 0.016 μB.", "The remaining notes are on the crystal's structure and ground state.", "The Pt ions lie on a symmetry axis and, by a rough count from the net moment, may have their d level partly filled. Uniform strains that split it led to no clearly lower state, but no run started from a Jahn–Teller distortion that alternates from ion to ion. So r²SCAN could have missed a gap that needs such a distortion, or an order of the orbitals or charges.", "The ground state's Fermi level lies about 0.3 eV below a gap of about 2.5 eV, with 1 hole between them for every 14 atoms.", "Spin–orbit coupling takes the ground state's density of states at the Fermi level from 0.34 to 0.47 per eV per atom.", "Spin–orbit coupling takes the ground state's largest spin moment from 0.31 to 0.15 μB."]}, "run_times": {"this_property": ["r²SCAN single point with force-theorem magnetic anisotropy, 2 runs (14 atoms, 7×7×7 k-mesh, spin-polarised): 35 s and 2.4 min (14×14×14 k-mesh for the non-self-consistent bands) on 16 vCPUs (Intel Xeon).", "pymatgen, Ewald sums of magnetic dipoles: 1 s on 4 vCPUs (Intel Xeon).", "Together these used 48 vCPU-minutes."]}}